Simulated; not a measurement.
{"step": "Al(CH3)Cl* → AlCl* + CH3*", "face": "Mo(321)", "about": "Part of a network of reactions for the thermal atomic layer deposition of Mo on itself. The slab was cut from the crystal at rev-vdW-DF2's lattice (a = 3.149 Å), and is 8.2 Å thick, with its lowest 45% of atoms held. It has narrow (110) terraces, between close-packed steps. In rev-vdW-DF2's tests of this slab with Cl, CO and an adatom, a finer k-mesh than the energies' moved an energy of adsorption by up to 0.02 eV (0.9%), a wider cell (where the site was the same) by 0.010 eV (0.5%), and more held layers by 0.007 eV (0.4%), where the percentages are of those energies' mean size.", "method": "Plane-wave PAW DFT in our DFT code. rev-vdW-DF2 made the structures and vibrations, from starts that learned potentials proposed, and r²SCAN+rVV10, optB88-vdW and RPBE are single points on those structures. optB88-vdW is close kin to rev-vdW-DF2, so their agreement shows little, and RPBE has no dispersion, so it binds large fragments too weakly. A star marks what is adsorbed. Each fragment is alone in its cell on a clean face, where a film that grows is crowded and rough. Energies are electronic, with no zero-point energy unless they say so. The slab is Mo66, with its lowest 30 atoms held, in a cell of 1.11 nm² by 25 Å, with a dipole correction. Its k-mesh is 2×2 shifted for structures and 3×3 for energies, which are extrapolated from a Gaussian smearing of 0.2 eV. Each energy had a search for lower electronic states. rev-vdW-DF2's also tested for a magnet, and the other methods have spin only where it found one. Wavenumbers are with the slab held still, so by the reduced mass the stretch of a bond to one of its atoms is too low, by up to about half where that atom is much the lighter. Reactants and products are each at their lowest found, and apart, from runs that aren't among those timed here. Atoms count as bonded within 1.22 times the sum of their covalent radii plus 0.1 Å, and hollows of different stacking aren't told apart.", "search": "The learned potential PET-MAD began 18 scans and 40 guesses with the bonds half made, and refined the lowest, which it also tried at 24 other places. Another learned potential climbed from 32 copies of the lowest tops. DFT tried 3 of the lowest paths, and a lower one may exist. Moves between sites and conformers are taken to be faster than the step. One calculator jumped between all these structures, which is the likely cause of any warning on its trajectory's energy.", "known_errors": ["Against 15 barriers of small molecules on Ru, Rh, Ir and NiAl, derived from measurements (three are those of functionals that match molecular beams, one of them RPBE), the mean absolute error was 0.41 eV (46% of the mean size) in rev-vdW-DF2, 0.50 (55%) in r²SCAN+rVV10, 0.35 (39%) in optB88-vdW and 0.16 (18%) in RPBE. On average rev-vdW-DF2 put the 7 from the gas 0.56 eV (77%) too low, the 5 splittings on the surface 0.29 eV (31%) too low and the 3 recombinations 0.28 eV (22%) too high. In rev-vdW-DF2, 29 differences between them of over 0.2 eV (0.87 on average) were 58% off, and 86% had the right sign. So rev-vdW-DF2 missed our pass mark (0.2 eV and 25%, with differences under 50% off and 85% right in sign). RPBE met it. Trends between faces are barely tested. No measured case had a halogen, a precursor or a large ligand, or was on Mo or a silicide.", "In all 26 whole reactions that were checked against tabulated enthalpies (of metal halides, carbonyls and RuO₄), all four methods put the way from the gaseous precursor to the film too far uphill, by a mean 1.6 to 1.9 eV a molecule (47% to 57% of the mean size). Their spread doesn't show this error, and how it's shared among the steps is unknown.", "A random 162 steps were searched again on PET-MAD alone, about three times as hard and from another seed. In rev-vdW-DF2 its top was over 0.1 eV lower (about 14% of a typical barrier) in 24, and that much higher in 11. Only 10 of the lower ones were converged saddles that lead to the products, and those were at most 0.5 eV lower.", "As a test of the program alone, VASP made r²SCAN+rVV10 single points on the same structures for 1099 steps of smaller fragments without spin. Its barriers differed from our DFT code's by a mean 0.004 eV (0.6% of their mean size), and by at most 0.03."], "outcome": "The top is a saddle that was converged on DFT's forces, with a negative curvature along its mode. DFT relaxations from its two sides gave the structures before and after it. Those could stop at 0.05 eV/Å, so either may be a shelf and no true minimum.", "top_above_the_reactants_eV": {"optB88-vdW": 0.22, "RPBE": 0.21}, "reaction_energy_eV": {"rev-vdW-DF2": -0.8, "r²SCAN+rVV10": -0.85, "optB88-vdW": -0.76, "RPBE": -0.78, "range": "0.09 eV, 11% of their mean size (0.09 eV without RPBE)", "signs": "agree"}, "rates": {"about": "By transition-state theory, at kT/h over the highest in free energy of the top and the two sides, with no tunnelling, diffusion or count of equivalent paths. Where two fragments meet, a constant is per site, and is to be multiplied by both coverages. The adsorbate's atoms vibrate harmonically on a rigid slab, with imaginary modes and those under 50 cm⁻¹ raised to that, which understates the entropy of what is loosely bound.", "°C": [200, 300, 400], "forward": {"rev-vdW-DF2_zero_point_change_to_the_top_eV": -0.03, "rev-vdW-DF2_prefactor_over_the_top_at_300_°C_per_s": "2.5e+12", "log10_rate_constant_per_s": {"rev-vdW-DF2": [10.5, 10.8, 11.1], "r²SCAN+rVV10": [10.6, 10.9, 11.1], "optB88-vdW": [10.3, 10.7, 11.0], "RPBE": [10.4, 10.8, 11.0], "range": [0.3, 0.2, 0.1], "range_without_RPBE": [0.3, 0.2, 0.1]}}, "backward": {"rev-vdW-DF2_zero_point_change_to_the_top_eV": 0.0, "rev-vdW-DF2_prefactor_over_the_top_at_300_°C_per_s": "5.4e+12", "log10_rate_constant_per_s": {"rev-vdW-DF2": [2.0, 3.9, 5.2], "r²SCAN+rVV10": [1.6, 3.5, 4.9], "optB88-vdW": [2.3, 4.1, 5.4], "RPBE": [2.1, 4.0, 5.3], "range": [0.7, 0.6, 0.5], "range_without_RPBE": [0.7, 0.6, 0.5]}}}, "in_rev-vdW-DF2": {"apart": {"Al(CH3)Cl*": "Al to 6 Mo; C to 1 Mo; Cl to 1 Mo", "AlCl*": "Al to 6 Mo; Cl to 2 Mo", "CH3*": "C to 2 Mo"}, "along_the_path": {"before": {"eV_against_the_top_on_the_structures_mesh": -0.2, "parting_Al1–C2_Å": 2.06, "bonded": "Al to 6 Mo; C to 1 Mo; Cl to 1 Mo"}, "top": {"eV_against_the_top_on_the_structures_mesh": 0.0, "parting_Al1–C2_Å": 2.3, "bonded": "Al to 5 Mo; C to 1 Mo; Cl to 1 Mo"}, "after": {"eV_against_the_top_on_the_structures_mesh": -0.59, "parting_Al1–C2_Å": 3.65, "bonded": "Al to 6 Mo; C to 2 Mo; Cl to 1 Mo"}}, "at_the_top": {"bonds_to_the_slab_Å": {"Al1–Mo(s)": [2.55, 2.62, 2.79, 2.89, 3.08], "C2–Mo(s)": [2.31], "Cl6–Mo(s)": [2.76]}, "own_bonds_Å": {"Al1–C2": 2.3, "C2–H3": 1.11, "C2–H4": 1.12, "C2–H5": 1.11, "Al1–Cl6": 2.25}, "bader_charge_e": -0.14, "bader_charges_e": {"Al1": 1.25, "C2": -0.61, "H3": 0.02, "H4": -0.03, "H5": 0.03, "Cl6": -0.79}, "work_function_eV": {"clean": 4.45, "with_it": 4.23}, "d_band_centre_of_the_bonded_atoms_when_clean_eV": -0.19, "largest_move_of_a_slab_atom_Å": 0.1, "wavenumbers_cm-1": "138i 56 86 129 157 184 230 249 375 414 547 563 1191 1336 1383 2753 2885 2935", "structure_Å": "Al1 0.00 0.00 0.89; C2 0.04 -1.95 2.12; H3 0.36 -1.17 2.84; H4 0.92 -2.64 2.13; H5 -0.81 -2.45 2.62; Cl6 1.53 1.20 2.02; Mo(s) -0.97 0.54 -1.48; Mo(s) 1.04 -1.34 -1.45; Mo(s) 2.03 1.07 -0.68; Mo(s) -2.94 -0.24 0.03; Mo(s) -1.00 -2.20 0.08"}}, "run_times": ["a search for a fragment's poses with the learned potential PET-MAD (72 atoms): 641 s on 16 vCPUs (Intel Xeon).", "a search for a step's saddles with the learned potential PET-MAD (72 atoms): 377 s on 16 vCPUs (AMD EPYC).", "rev-vdW-DF2 search for a saddle and its ends in our DFT code, with the learned potential PET-MAD choosing the steps, 2 runs (72 atoms): 368 to 1,477 s each on 16 vCPUs (AMD EPYC, Intel Xeon).", "rev-vdW-DF2 relaxation of a slab in our DFT code (66 atoms): 29 s on 16 vCPUs (AMD EPYC).", "rev-vdW-DF2 single point on a slab in our DFT code, with a search for lower electronic states, 3 runs (66 to 72 atoms): 16 to 545 s each on 16 vCPUs (AMD EPYC).", "r²SCAN+rVV10 single point on a slab in our DFT code, with a search for lower electronic states, 2 runs (66 to 72 atoms): 117 to 162 s each on 16 vCPUs (AMD EPYC).", "optB88-vdW single point on a slab in our DFT code, with a search for lower electronic states, 2 runs (66 to 72 atoms): 36 to 72 s each on 16 vCPUs (AMD EPYC).", "RPBE single point on a slab in our DFT code, with a search for lower electronic states, 2 runs (66 to 72 atoms): 34 to 158 s each on 16 vCPUs (AMD EPYC, Intel Xeon).", "searches for saddles and their ends with a learned potential, and not DFT (72 atoms): 29 s on one shared H100.", "rev-vdW-DF2 force constants of an adsorbate by finite differences in our DFT code (72 atoms): 1,150 s on 16 vCPUs (Intel Xeon)."]}